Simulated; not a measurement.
{"formula": "K2HgAcF8", "space_group": "P-1", "property": "refractive index and optical absorption", "method": {"name": "r²SCAN by independent particles, moved to HSE06's gap, without excitons, local fields, phonons or spin–orbit coupling", "program": "dft", "known_error": "We have no test on magnets, and in our tests on 54 other crystals with direct gaps over 1.2 eV, it missed the refractive index measured below the gap by 3% on average."}, "notes": ["The onsets share the error of HSE06's gap. We have no test on such magnets, and in our tests on 44 magnetic insulators of 3d metals HSE06 missed the measured gap by 0.7 eV on average.", "Coordinates of k are in the reciprocal axes of the conventional cell.", "The remaining notes are on the crystal's structure and ground state.", "r²SCAN can choose the wrong magnetic order, or give one to a crystal that really has none."], "caution": "Some of these results are doubtful; see the notes after them.", "values": {"refractive_index_at_long_wavelengths": 1.62, "electronic_permittivity": 2.61, "refractive_index_at_589_nm": 1.7, "refractive_index_at_589_nm_by_polarisation": {"at 43° from b": 1.51, "at 29° from c": 1.77, "at 41° from a": 1.81}, "birefringence_at_long_wavelengths": 0.216, "birefringence_at_589_nm": 0.3, "abbe_number": null, "onset_of_direct_absorption_at_1_per_μm_eV": 2.38, "onset_above_band_gap_eV": 0.21, "onset_of_direct_absorption_at_10_per_μm_eV": 3.33, "direct_absorption_at_589_nm_per_μm": 0, "efficiency_of_an_ideal_solar_cell_0.5_μm_thick_by_direct_absorption_percent": 12.3}, "structure": {"cell": {"a": 4.192, "b": 6.113, "c": 8.149, "alpha": 86.65, "beta": 89.5, "gamma": 85.95}, "sites": [["K", "2i", 0.4998, 0.5012, 0.761], ["Hg", "1a", 0, 0, 0], ["Ac", "1b", 0, 0, 0.5], ["F", "2i", 0.0321, 0.241, 0.2535], ["F", "2i", 0.0461, 0.1963, 0.7783], ["F", "2i", 0.4128, 0.7984, 0.9876], ["F", "2i", 0.4901, 0.2266, 0.5184]], "relaxed_in": "r²SCAN", "starting_structure": "a calculated one from the Alexandria database"}, "ground_state": {"method": "r²SCAN", "program": "dft", "energy_above_hull_meV_per_atom": 53, "magnetic_order": "ferromagnetic", "kind_of_order_is_decided_in_this_method": false}, "notes_on_the_results": {"notes": ["Every transition is moved up by 1.22 eV, which makes the least direct gap 2.38 eV, as in HSE06. The band gap in HSE06 is 2.17 eV, and without a phonon or the flip of a spin nothing is absorbed between the two.", "The transition across r²SCAN's least direct gap, at a point near k = (0.25, 0.06, 0.39), is forbidden or nearly so: its Kane energy 2|p|²/m is under 0.01 eV. No transition at that point up to 3.0 eV higher has a mean Kane energy of 1 eV.", "Some polarisation reaches 1 per μm at 2.38 eV, and at 2.60 eV all of them do, a spread of 0.21 eV. The first polarisation lies at 30° from c and the last at 6° from b, 81° apart.", "Up to 9 eV, the mean ε₂, smoothed by 0.1 eV, has peaks of 1.1 at 3.4 eV, 1.0 at 4.1 eV, 2.1 at 4.7 eV and 0.51 at 8.1 eV.", "The mean index rises by 0.0531 from 656 to 486 nm, for an Abbe number of 13.2, which doesn't count, since the crystal absorbs at or near those wavelengths.", "Sunlight (AM1.5G) offers 11.2 mA/cm² above the band gap of 2.17 eV, of which a film 500 nm thick on a mirror, with no reflection at its front, absorbs 7.2 by direct transitions. With only the radiative loss of a perfect absorber with that gap, a film's efficiency would be 12.3%. That is as uncertain as the absorption near the edge.", "The shift exceeds the gap that it corrects, so the strength of the absorption near the edge is uncertain. Where that absorption is strong, the index is uncertain too, even at long wavelengths. In a magnet one shift for all transitions is crude, and those within an ion's own shell, which colour many such crystals, are missing. If p, d or f levels of Hg form a band edge, spin–orbit coupling mixes them, which can brighten a weak or forbidden transition, though not one that parity forbids, and can shrink the spread between polarisations.", "The remaining notes are on the crystal's structure and ground state.", "The magnetic order is undecided, since the lowest states are too close to rank with confidence.", "At its size, the gap in r²SCAN is typically 20 to 40% too narrow, by our tests, and can be under half the real one."]}, "run_times": {"this_property": ["HSE06 single point with band energies (12 atoms, 36 k-points, bands at 6 k-points, spin-polarised): 48 s on 16 vCPUs (Intel Xeon).", "r²SCAN single point with independent-particle optics, 2 runs (12 atoms, 192 k-points, spin-polarised): 60 s (1 k-point for the optics, 29 empty bands) and 16 min (55 empty bands, k·p interpolation between the k-points) on 16 vCPUs (Intel Xeon).", "Together these used 4.6 vCPU-hours."]}}